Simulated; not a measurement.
{"formula": "Sr2LaZn2As4", "space_group": "C2/m", "property": "optical response and colour of a metal", "method": {"name": "r²SCAN+rVV10", "program": "dft", "known_error": "In our tests on 21 metals, its reflectance near 633 nm missed the measured one by 4 percentage points in the median, but by 19 to 28 in copper, TiN and AuAl₂, and in an earlier test by 38 in VN."}, "notes": ["The spectrum is that of independent particles, without local fields or spin–orbit coupling. The free electrons' damping isn't calculated, but taken as 0.1 eV. The transitions between bands are smeared by 0.1 eV, and their lifetimes, which would smooth peaks and dips, are left out.", "A reflectance is a flat surface's at normal incidence, and the colour is that of its mirror reflection in daylight. They and ε are means over polarisations. The film is free-standing and has that mean ε, and the sunlight is AM1.5G. The sphere is far smaller than the wavelength, and a value for a range is a mean over photon energy.", "r²SCAN+rVV10 misplaces the f levels of La, so the transitions from or to them are unreliable.", "The lowest plasmon is taken as the first energy at which ε₁ rises through zero with an ε₂ under 2, or under 5 if that zero is sharp. The strongest peak of energy loss can lie far higher."], "values": {"unscreened_plasma_energy_of_free_electrons_eV": 2.37, "least_unscreened_plasma_energy_over_polarisations_eV": 0.27, "polarisation_of_plasmon_and_onset": "in the direction in which the crystal conducts best", "lowest_plasmon_eV": 0.99, "interband_onset_eV": 1.24, "width_of_clear_window_above_plasmon_eV": 0.25, "reflectance_percent": {"450 nm": 42, "550 nm": 38, "633 nm": 33, "650 nm": 33}, "permittivity_at_633_nm": {"ε1": 13, "ε2": 4.0}, "interband_ε2": {"0.5 eV": 0.01, "0.75 eV": 0.11, "1 eV": 0.49, "1.25 eV": 1.2, "1.5 eV": 2.7, "2 eV": 3.9, "3 eV": 13, "5 eV": 9.3}, "colour_CIELAB": {"L*": 67, "a*": -2, "b*": -5, "C*": 6}, "sunlight_absorbed_by_an_opaque_piece_percent": 65, "daylight_through_a_10_nm_film_percent": 42, "width_of_hyperbolic_range_eV": 0.62, "absorption_of_a_small_sphere_in_water_um2_per_um3": {"400 to 700 nm": 6.2, "700 to 1350 nm": 2.5}, "mean_interband_ε2_from_800_to_2500_nm": 0.85}, "structure": {"cell": {"a": 15.744, "b": 4.245, "c": 7.129, "beta": 111.59}, "sites": [["Sr", "4i", 0.1389, 0, 0.5769], ["La", "2a", 0, 0, 0], ["Zn", "4i", 0.3287, 0, 0.0219], ["As", "4i", 0.208, 0, 0.1921], ["As", "4i", 0.4889, 0, 0.2918]], "relaxed_in": "r²SCAN+rVV10", "starting_structure": "a calculated one, made by putting other elements into a structure from the Materials Project or the Crystallography Open Database and relaxing it with the learned potential PET-OMat"}, "ground_state": {"method": "r²SCAN+rVV10", "program": "dft", "energy_above_hull_meV_per_atom": 44, "magnetic_order": "none"}, "notes_on_the_results": {"notes": ["The free electrons' plasma energy is 2.37 eV (3.5 along c, 2.0 along b and 0.3 perpendicular to the bc plane). The plasmon is given for light polarised in the direction in which the crystal conducts best. With the transitions between bands, the lowest plasmon lies at 0.99 eV, where that polarisation's ε₁ rises through zero and ε₂, with the free electrons' part, is 1.8.", "Up to 8 eV, the mean ε₂ of the transitions between bands has a local peak of 16 at 3.4 eV. For light polarised in the direction in which the crystal conducts best, the ε₂ of the transitions between bands first reaches 1 at 1.24 eV. It stays under 1 from the plasmon up to 1.24 eV, which is a clear window of 0.25 eV.", "At 633 nm, depending on the polarisation, the reflectance runs from 31 to 37%, a contrast of 6 points.", "Between 0.5 and 5 eV, a small sphere of it in water absorbs with its most prominent peak at 0.89 eV, where its cross-section for each volume is 15 μm² per μm³ and ε is −3.3 + 2.2i for the polarisation that absorbs most. By 5 eV that cross-section has risen further, to 57. The sphere's plasmon needs ε₁ near −3.5 and a small ε₂.", "From 0.3 eV, the lowest energy that is looked at, to 0.92 eV the crystal is hyperbolic: ε₁ is negative for one polarisation and positive for another, and in both larger in size than ε₂. The loss matters least at 0.57 eV, where ε is −26 + 6.6i along c and 12 + 0.05i perpendicular to the bc plane. Its upper end is set by the negative ε₁, and just beyond it ε is −1.9 + 2.0i along c."]}, "run_times": {"this_property": ["r²SCAN+rVV10 single point with independent-particle optics (9 atoms, 288 k-points, 142 bands, k·p interpolation between the k-points): 51 s on 16 vCPUs (AMD EPYC)."]}}